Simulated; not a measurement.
{"formula": "BaMg2As2", "space_group": "P-3m1", "property": "spin–orbit splittings at the band edges", "method": {"name": "r²SCAN with spin–orbit coupling", "program": "dft", "known_error": "In our tests on 11 semiconductors with no atom heavier than tellurium, r²SCAN's split-off energies were typically 5% under the measured ones (in Carrier and Wei, arXiv:cond-mat/0403409), while its gaps are usually too narrow, and its spin splittings have had only one test against measurement (Sakano et al., arXiv:1205.3005)."}, "notes": ["The bands, and so the gap, were made self-consistent with spin–orbit coupling, with no atom moved.", "The crystal has an inversion, which with time reversal keeps every level twofold, so no band's spins are split.", "The remaining notes are on the crystal's structure and ground state.", "The gap in r²SCAN+rVV10 is typically 20 to 30% too narrow, by our tests."], "values": {"r²SCAN_gap_without_the_coupling_eV": 1.44, "r²SCAN_gap_with_the_coupling_eV": 1.35, "valence_top_at": "Γ", "conduction_bottom_at": "M", "valence_split_off_energy_eV": 0.29, "valence_spin_splitting_meV": 0, "valence_spin_splitting_coefficient_α_eV_Å": 0, "conduction_spin_splitting_meV": 0, "conduction_spin_splitting_coefficient_α_eV_Å": 0}, "structure": {"cell": {"a": 4.47, "c": 7.723}, "sites": [["Ba", "1a", 0, 0, 0], ["Mg", "2d", "1/3", "2/3", 0.3772], ["As", "2d", "1/3", "2/3", 0.7265]], "relaxed_in": "r²SCAN+rVV10", "starting_structure": "a calculated one from the Materials Project"}, "ground_state": {"method": "r²SCAN+rVV10", "program": "dft", "energy_above_hull_meV_per_atom": 0, "magnetic_order": "none"}, "notes_on_the_results": {"notes": ["Without the coupling, the valence edge at Γ has three levels within 53 meV. With it, the second pair of levels there lies 27 meV lower than the first, and the third 305 meV lower. That fits one threefold level which the crystal field has split, with a split-off energy of 289 meV, though the levels' orbitals weren't examined.", "Without the coupling, the conduction edge isn't a threefold level that lies clear of the other bands, so it gets no split-off energy."]}, "run_times": {"this_property": ["r²SCAN single point, 2 runs (5 atoms): 2 s (75 k-points) and 4 s (375 k-points) on 4 vCPUs (AMD EPYC).", "r²SCAN single point with band energies, 3 runs (5 atoms, 75 k-points): from 3 s (bands at 40 k-points) to 4 s (bands at 12 k-points) on 4 vCPUs, summing to 11 s.", "r²SCAN+SOC single point with band energies (5 atoms, 75 k-points, with a search for the band edges): 45 s on 16 vCPUs (Intel Xeon).", "Together these used 13 vCPU-minutes."]}}